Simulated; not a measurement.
{"formula": "Y2Pd3Ge4", "space_group": "Cmce", "property": "relaxed structure and formation energy", "method": {"name": "r²SCAN", "program": "dft", "known_error": "On alloys and other crystals with few anions or none in our tests, it missed measured formation enthalpies by 0.05 eV per atom and volumes by 1.5% on average. Its competing phases and elements may have used any of our builds. Put on one zero, their energies agreed within 0.13 meV per atom in nine of ten, but about one magnetic run in fifty ended in another state."}, "notes": ["A learned potential took the relaxation's first steps, and DFT finished it. No distortion of lower symmetry was looked for, except any that an order of spins or orbitals brings, so the crystal may be unstable against one.", "The hull is built from a list of measured and predicted phases of these elements, in the same method. Most of those were relaxed by a learned potential and then loosely by DFT, which in a few left the potential's cell as it was.", "In our tests the cohesive energies of 22 transition metals missed by 0.4 eV per atom on average, and a compound carries its elements' errors in proportion.", "The states at the Fermi level are averaged over about 0.1 eV.", "A label such as Pd1 counts that element's sites, in the structure's order.", "The formation energy is relative to hcp Y (ferromagnetic in r²SCAN, unlike the real metal; the moments lower that metal by about 40 meV per Y atom), fcc Pd (ferromagnetic in r²SCAN, unlike the real metal; the moments lower that metal by about 10 meV per Pd atom) and diamond Ge.", "Our list of phases has no other structure of this formula, so none was compared."], "values": {"formation_energy_eV_per_atom": -0.761, "energy_above_hull_meV_per_atom": 61, "cohesive_energy_eV_per_atom": 4.77, "band_gap_eV": 0.0, "states_at_fermi_level_per_eV_per_atom": 0.42, "unenhanced_sommerfeld_coefficient_mJ_per_K2_per_mol_of_atoms": 0.98, "density_g_per_cm3": 8.06, "volume_Å3_per_atom": 18.02, "magnetic_order": "none", "dimensions_of_bonding": 3, "is_polar": false, "nearest_neighbours_Å": {"Pd–Ge": 2.51, "Y–Ge": 3.02}, "neighbours": {"Y": "8 Ge at 3.02 to 3.28 Å, 7 Pd at 3.12 to 3.48 Å and 1 Y at 3.53 Å", "Pd1": "6 Ge (4 at 2.52 and 2 at 2.72 Å) and 6 Y (4 at 3.39 and 2 at 3.48 Å)", "Pd2": "5 Ge (1 at 2.51, 2 at 2.61 and 2 at 2.62 Å), 2 Pd at 2.89 Å and 4 Y (2 at 3.12 and 2 at 3.40 Å)", "Ge1": "3 Pd (1 at 2.51 and 2 at 2.52 Å), 2 Ge at 2.89 Å and 4 Y (2 at 3.02 and 2 at 3.13 Å)", "Ge2": "5 Pd (2 at 2.61, 2 at 2.62 and 1 at 2.72 Å), 4 Y (1 at 3.05, 2 at 3.12 and 1 at 3.28 Å) and 2 Ge at 3.14 Å"}, "lowest_mixture_of_other_formulas": [{"formula": "YPd2Ge2", "space_group": "I4/mmm", "share_of_atoms": 0.694, "formation_energy_eV_per_atom": -0.837, "structure_is_by_analogy": true}, {"formula": "Y2PdGe6", "space_group": "Cmce", "share_of_atoms": 0.167, "formation_energy_eV_per_atom": -0.611, "structure_is_by_analogy": true}, {"formula": "Y5Pd4Ge6", "space_group": "Immm", "share_of_atoms": 0.139, "formation_energy_eV_per_atom": -1.002, "structure_is_by_analogy": true}], "energy_above_that_mixture_meV_per_atom": 61}, "structure": {"cell": {"a": 5.775, "b": 15.001, "c": 7.487}, "sites": [["Y", "8f", 0, 0.109, 0.4106], ["Pd", "4a", 0, 0, 0], ["Pd", "8e", 0.25, 0.275, 0.25], ["Ge", "8e", 0.25, 0.4425, 0.25], ["Ge", "8f", 0, 0.1808, 0.0289]], "relaxed_in": "r²SCAN", "before_relaxation": {"source": "a calculated one from the Alexandria database", "space_group": "Cmce", "cell": {"a": 5.818, "b": 15.116, "c": 7.523}, "sites": [["Y", "8f", 0, 0.1081, 0.4102], ["Pd", "4a", 0, 0, 0], ["Pd", "8e", 0.25, 0.2741, 0.25], ["Ge", "8e", 0.25, 0.4421, 0.25], ["Ge", "8f", 0, 0.1802, 0.0288]]}}, "notes_on_the_results": {"notes": ["The relaxed crystal is itself among the listed phases, one from Alexandria.", "No lower state came from starting with parallel spins."]}, "run_times": {"relaxation_and_ground_state": ["The learned potential PET-MAD, first guess at the structure, which DFT may not use (18 atoms): 15 s on 4 vCPUs (Intel Xeon).", "r²SCAN single point, 5 runs (18 atoms): from 18 s (96 k-points, light settings) to 90 s (96 k-points, spin-polarised, light settings) on 4 vCPUs, summing to 3.8 min.", "r²SCAN relaxation, 2 runs (18 atoms, 4 steps): 39 s (120 k-points) and 51 s (320 k-points) on 4 vCPUs (Intel Xeon 6975P-C).", "r²SCAN single point with band energies (18 atoms, 160 k-points, bands at 152 k-points): 2.0 min on 4 vCPUs (Intel Xeon 6975P-C).", "Together these used 30 vCPU-minutes."]}}